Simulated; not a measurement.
{"formula": "Lu2O3", "space_group": "Ia-3", "property": "the elastic constants, and the bulk, shear and Young's moduli", "method": {"name": "small strains, starting from the crystal as relaxed in PBE+D3", "program": "our DFT code", "run_in": "PBE+D3", "as_run": ["Our DFT code strained the relaxed crystal, in PBE+D3."], "in_general": "The cell is strained slightly along each independent direction, its atoms are relaxed, and the elastic constants are read from the stresses, in the ground state's own method and magnetic order. The moduli are Hill's means for a dense polycrystal at 0 K. They say how a perfect crystal gives at first, and nothing of when it yields or breaks. Our DFT code, VASP or ABINIT gives the forces and stresses, and our own scripts fit the constants to them. Outside our DFT code they also relax the atoms, and they correct VASP's stress for its cutoff."}, "notes": ["Our DFT code strained the relaxed crystal, in PBE+D3."], "structure": {"cell": {"a": 10.382}, "sites": [["Lu", "8a", 0, 0, 0], ["Lu", "24d", 0.283, 0, 0.25], ["O", "48e", 0.0974, 0.1421, 0.6297]], "relaxed_in": "PBE+D3", "starting_structure": "a published one from the Crystallography Open Database, whose coordinates are uncertain"}, "values": {"bulk_modulus_in_GPa": 154, "shear_modulus_in_GPa": 70, "Young's_modulus_in_GPa": 182}, "notes_on_the_results": {"notes": ["Elastic constants in GPa (atoms relaxed under strains of about 1%): C₁₁ = 233, C₁₂ = 114, C₄₄ = 77.7.", "A polycrystal, by Hill's mean: bulk modulus 154 GPa, shear modulus 69.7 GPa, Young's modulus 182 GPa, Poisson's ratio 0.30."]}, "run_times": {"this_calculation": ["Our DFT code, PBE+D3 relaxation in a fixed cell for the elastic constants, 3 runs (40 atoms, 32 k-points): from 12 s (3 steps) to 59 s (4 steps) on 16 vCPUs, summing to 2.0 min."]}}